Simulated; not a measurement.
{"formula": "Li2(OH)I", "space_group": "Pnma", "property": "dielectric response", "method": {"name": "r²SCAN perturbation theory, at 0 K", "program": "dft"}, "notes": ["Harmonic stretches of bonds to H lie several per cent above the real ones.", "Any group that turns in the real crystal, and would add to the static permittivity, is held here in one orientation.", "The indices and the reflectance, at normal incidence, hold well below the gap and above the vibrations, and the polarisability is by Clausius and Mossotti's relation. A single permittivity is a mean over directions, and the single index and the reflectance follow from the mean electronic permittivity. The principal indices are listed lowest first, and the birefringence is their spread.", "Tensors have x along a and y in the plane of a and b, and a Born tensor is that of the atom at its site's listed position, with a row for each direction of the field.", "The listed frequencies are harmonic, at Γ and transverse, with each degenerate set given once. Stability away from Γ wasn't calculated.", "The values leave out spin–orbit coupling.", "The remaining notes are on the crystal's structure and ground state.", "The gap in r²SCAN is typically 20 to 30% too narrow, by our tests.", "With spin–orbit coupling a gap in r²SCAN is usually too narrow, so it needn't be nearer the real one than the gap without."], "caution": "The crystal's structure or ground state is in some doubt; see the notes after the results.", "structure": {"cell": {"a": 10.335, "b": 5.556, "c": 6.664}, "sites": [["Li", "8d", 0.1095, 0.0004, 0.061], ["O", "4c", 0.4804, 0.25, 0.4177], ["H", "4c", 0.4499, 0.25, 0.2804], ["I", "4c", 0.3258, 0.25, 0.9154]], "relaxed_in": "r²SCAN", "starting_structure": "a calculated one from the Materials Project"}, "values": {"static_permittivity": 4.79, "electronic_permittivity": 2.68, "ionic_permittivity": 2.11, "refractive_index": 1.64, "principal_refractive_indices": [1.616, 1.622, 1.671], "birefringence": 0.055, "reflectance_below_the_gap": 0.058, "electronic_polarisability_Å3_per_formula_unit": 8.19, "static_permittivity_tensor": [[4.34, 0, 0], [0, 5.0, 0], [0, 0, 5.02]], "electronic_permittivity_tensor": [[2.63, 0, 0], [0, 2.61, 0], [0, 0, 2.79]], "born_charges_e": [{"site": "Li", "mean": 1.01, "tensor": [[1.01, 0.06, 0.02], [0.08, 0.98, -0.17], [0, -0.16, 1.03]]}, {"site": "O", "mean": -1.46, "tensor": [[-1.52, 0, 0.01], [0, -1.41, 0], [0.03, 0, -1.44]]}, {"site": "H", "mean": 0.42, "tensor": [[0.38, 0, 0.17], [0, 0.34, 0], [0.16, 0, 0.55]]}, {"site": "I", "mean": -0.98, "tensor": [[-0.88, 0, 0.15], [0, -0.89, 0], [0.14, 0, -1.17]]}], "infrared_active_frequencies_cm-1": [49, 51, 68, 145, 156, 159, 166, 224, 327, 380, 426, 448, 479, 490, 560, 569, 705, 735, 768, 3688, 3690], "permittivity_that_each_adds": [0.04, 0.1, 0.37, 0.06, 0.13, 0.05, 0.22, 0.14, 0.0, 0.3, 0.0, 0.29, 0.24, 0.03, 0.01, 0.0, 0.05, 0.0, 0.05, 0.0, 0.01], "other_optical_frequencies_cm-1": [30, 42, 54, 55, 57, 57, 64, 87, 185, 194, 212, 215, 222, 274, 275, 279, 310, 326, 359, 360, 363, 364, 479, 489, 490, 491, 496, 534, 541, 722, 723, 727, 743, 767, 3689, 3691], "highest_polar_longitudinal_frequency_cm-1": 3700}, "ground_state": {"method": "r²SCAN", "program": "dft", "energy_above_hull_meV_per_atom": 0, "magnetic_order": "none"}, "notes_on_the_results": {"notes": ["Of the 2.11 that the ions add to the mean permittivity, 0.37 comes from the vibration at 68 cm⁻¹ (kinetic energy 42% O, 35% Li and 17% I), 0.30 from that at 380 cm⁻¹ (70% Li and 29% O) and 0.29 from that at 448 cm⁻¹ (59% Li and 38% O). The lowest vibration that adds 0.1 or more is at 51 cm⁻¹ (91% I), and adds 0.10. The polar vibrations' mean frequency, weighted by what each adds and taken over inverse squares, is 119 cm⁻¹. That leaves out those under 51 cm⁻¹, which together add only 0.04.", "The lowest optical vibration's kinetic energy is 97% I, and the highest one's 94% H.", "The structure's symmetry forbids piezoelectricity.", "The remaining notes are on the crystal's structure and ground state.", "The competing phase LiI in space group P6_3mc has its ions in tetrahedra, and isn't the usual form, which is rock salt."], "on_the_method": {"known_error": "In our tests against measurements, in r²SCAN, electronic permittivities of main-group and closed-shell compounds were typically 4% too high (65 crystals), and static ones under 20 were 4% off (85, mostly measured at room temperature), but no tested crystal was molecular or hydrogen-bonded."}}, "run_times": {"this_property": ["r²SCAN DFPT Γ-point phonons, permittivity and Born charges with their ground state (20 atoms, 24 k-points, further k-points of its own for the field's response): 28 s on 16 vCPUs (AMD EPYC)."]}}